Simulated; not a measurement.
{"formula": "ZnMnScS4", "space_group": "Imma", "property": "phonon spectrum", "method": {"name": "harmonic phonons by finite displacements in r²SCAN", "program": "The DFT code for the forces and phonopy 4.13 for the interpolation, with our own scripts for the force constants and sums", "known_error": "In our tests on crystals that r²SCAN makes magnetic metals, the highest optical frequency at Γ, without any longitudinal shift, was typically 4% from the measured one and at worst 19% (12 crystals), but it gave a stable ferromagnet (hcp Co) a large imaginary mode in two programs."}, "notes": ["The force constants are from frozen waves at 5 distinct wavevectors, on a superlattice that is at least 14 Å across.", "The electrons are smeared by 0.15 eV, which weakens any anomaly that comes from the Fermi surface.", "The sums over the modes are given whether or not the crystal survives to each temperature, and leave out anharmonicity, thermal expansion, the electrons' part and the spins' part.", "The k-points can move a metal's low modes far: in our tests a denser mesh raised one by half in one metal, and made a large imaginary one real in another.", "An instability that the Fermi surface causes between the calculated wavevectors could be missed, as could a weak one to a uniform strain.", "The Debye temperature is that of a Debye spectrum with the same mean frequency, and can lie far from the usual one, which rests on the sound waves.", "The dispersion's lines are in the reciprocal axes of the conventional cell, and run from Γ up to the wave that doubles the primitive cell. A point with * is interpolated, which is least sure for the lowest branches, and can make a real mode imaginary.", "Wavevectors q are in the reciprocal axes of the conventional cell.", "The remaining notes are on the crystal's structure and ground state.", "Without a U, r²SCAN can turn an insulating sulfide or selenide with moments into a metal, as r²SCAN did GaV₄S₈ in our tests, though most such metals had no gap in HSE06 either.", "r²SCAN can give a metal moments that are too large, or that the real one lacks, and can choose the wrong order."], "structure": {"cell": {"a": 7.368, "b": 7.365, "c": 10.079}, "sites": [["Zn", "4e", 0, 0.25, 0.6268], ["Mn", "4a", 0, 0, 0], ["Sc", "4c", 0.25, 0.25, 0.25], ["S", "8h", 0, 0.0089, 0.239], ["S", "8i", 0.2316, 0.25, 0.9976]], "relaxed_in": "r²SCAN", "starting_structure": "a calculated one from the Alexandria database"}, "values": {"has_imaginary_modes": false, "highest_frequency_cm-1": 384, "optical_frequencies_at_gamma_cm-1": [94, 100, 101, 103, 104, 104, 114, 114, 116, 122, 137, 152, 164, 172, 197, 213, 222, 222, 223, 228, 233, 234, 236, 253, 256, 260, 262, 266, 270, 287, 287, 309, 310, 320, 327, 338, 352, 367, 377], "frequencies_at_zone_boundary_cm-1": {"q = (0, 1/2, 1/2)": [53, 59, 72, 83, 89, 99, 102, 110, 124, 128, 137, 155, 158, 163, 168, 171, 175, 176, 180, 194, 200, 209, 216, 221, 231, 233, 254, 254, 258, 259, 272, 279, 282, 293, 313, 314, 324, 329, 334, 348, 356, 384], "q = (1/2, 0, 1/2)": [55, 67, 68, 78, 101, 104, 107, 109, 125, 129, 139, 139, 154, 158, 172, 172, 184, 197, 199, 201, 204, 215, 222, 226, 227, 235, 239, 259, 260, 262, 276, 282, 287, 299, 314, 318, 320, 326, 335, 342, 369, 372], "q = (0, 0, 1)": [72, 75, 84, 90, 101, 104, 104, 112, 115, 122, 127, 133, 137, 142, 158, 164, 182, 187, 194, 198, 201, 220, 223, 227, 231, 234, 243, 247, 257, 261, 271, 281, 281, 293, 313, 322, 323, 340, 340, 341, 358, 362], "q = (1/2, 1/2, 0)": [79, 79, 86, 86, 104, 104, 110, 110, 127, 127, 144, 144, 147, 147, 152, 152, 174, 174, 190, 190, 204, 204, 218, 218, 236, 236, 253, 253, 262, 262, 277, 277, 294, 294, 317, 317, 329, 329, 348, 348, 356, 356]}, "dispersion_cm-1": {"(ζ, 0, 0)": {"ζ = 0": [0, 0, 0, 94, 100, 101, 103, 104, 104, 114, 114, 116, 122, 137, 152, 163, 172, 197, 213, 222, 222, 223, 228, 233, 234, 236, 253, 256, 260, 262, 266, 270, 287, 287, 309, 310, 320, 327, 338, 352, 367, 377], "ζ = 1/2*": [41, 70, 82, 86, 100, 103, 108, 109, 116, 118, 131, 136, 142, 155, 160, 185, 185, 189, 193, 199, 199, 204, 222, 226, 233, 239, 255, 257, 260, 270, 270, 279, 282, 297, 306, 322, 328, 333, 337, 339, 365, 367], "ζ = 1": [72, 75, 84, 90, 101, 104, 104, 112, 115, 122, 127, 133, 137, 142, 158, 164, 182, 187, 194, 198, 201, 220, 223, 227, 231, 234, 243, 247, 257, 261, 271, 281, 281, 293, 313, 322, 323, 340, 340, 341, 358, 362]}, "(0, ζ, 0)": {"ζ = 0": [0, 0, 0, 94, 100, 101, 103, 104, 104, 114, 114, 116, 122, 137, 152, 163, 172, 197, 213, 222, 222, 223, 228, 233, 234, 236, 253, 256, 260, 262, 266, 270, 287, 287, 309, 310, 320, 327, 338, 352, 367, 377], "ζ = 1/2*": [39, 67, 83, 95, 100, 100, 104, 107, 111, 112, 117, 150, 157, 161, 164, 171, 173, 173, 190, 192, 193, 204, 215, 215, 218, 238, 256, 257, 262, 265, 268, 279, 283, 292, 311, 316, 323, 324, 339, 352, 356, 378], "ζ = 1": [72, 75, 84, 90, 101, 104, 104, 112, 115, 122, 127, 133, 137, 142, 158, 164, 182, 187, 194, 198, 201, 220, 223, 227, 231, 234, 243, 247, 257, 261, 271, 281, 281, 293, 313, 322, 323, 340, 340, 341, 358, 362]}, "(0, 0, ζ)": {"ζ = 0": [0, 0, 0, 94, 100, 101, 103, 104, 104, 114, 114, 116, 122, 137, 152, 163, 172, 197, 213, 222, 222, 223, 228, 233, 234, 236, 253, 256, 260, 262, 266, 270, 287, 287, 309, 310, 320, 327, 338, 352, 367, 377], "ζ = 1/2*": [50, 52, 86, 89, 100, 103, 104, 106, 109, 111, 115, 120, 135, 140, 166, 178, 188, 202, 207, 212, 216, 222, 225, 228, 229, 236, 237, 252, 260, 266, 267, 272, 285, 291, 313, 316, 316, 331, 338, 348, 370, 371], "ζ = 1": [72, 75, 84, 90, 101, 104, 104, 112, 115, 122, 127, 133, 137, 142, 158, 164, 182, 187, 194, 198, 201, 220, 223, 227, 231, 234, 243, 247, 257, 261, 271, 281, 281, 293, 313, 322, 323, 340, 340, 341, 358, 362]}}, "density_of_states": {"bin_width_cm-1": 20, "percent_of_modes": [0, 0, 1, 3, 6, 11, 5, 6, 6, 7, 8, 7, 7, 7, 6, 4, 7, 4, 4, 0]}, "mean_frequency_cm-1": 209, "mean_frequency_by_element_cm-1": {"Zn": 139, "Mn": 179, "Sc": 207, "S": 235}, "debye_temperature_of_the_mean_frequency_K": 401, "widest_gap_cm-1": 6, "branch_groups": [{"branches": 34, "range_cm-1": [0, 299], "kinetic_energy_percent": {"S": 52, "Zn": 17, "Mn": 17, "Sc": 15}}, {"branches": 8, "range_cm-1": [305, 384], "kinetic_energy_percent": {"S": 80, "Sc": 13}}], "zero_point_energy_meV_per_atom": 38.9, "vibrational_free_energy_meV_per_atom": {"50 K": 39, "100 K": 36, "200 K": 21, "298 K": -4, "600 K": -122, "1000 K": -337}, "vibrational_entropy_J_per_K_mol_atoms": {"50 K": 2.2, "100 K": 8.2, "200 K": 20.0, "298 K": 28.6, "600 K": 45.2, "1000 K": 57.7}, "isochoric_heat_capacity_J_per_K_mol_atoms": {"50 K": 5.0, "100 K": 12.9, "200 K": 20.4, "298 K": 22.7, "600 K": 24.3, "1000 K": 24.7}, "isochoric_specific_heat_at_298_K_J_per_g_K": 0.54, "mean_on_site_force_constant_N_per_m": {"Zn": 90, "Mn": 121, "Sc": 136, "S": 118}, "rms_displacement_along_one_axis_at_298_K_Å": {"Zn": 0.104, "Mn": 0.095, "Sc": 0.1, "S": 0.098}, "rms_displacement_along_one_axis_at_0_K_Å": {"Zn": 0.047, "Mn": 0.046, "Sc": 0.049, "S": 0.053}, "rms_displacement_by_axis_at_298_K_Å": {"Zn": {"a": 0.103, "b": 0.107, "c": 0.102}, "Mn": {"a": 0.103, "b": 0.095, "c": 0.086}, "Sc": {"a": 0.093, "b": 0.107, "c": 0.099}, "S": {"a": 0.099, "b": 0.103, "c": 0.093}}}, "ground_state": {"method": "r²SCAN", "program": "dft", "energy_above_hull_meV_per_atom": 50, "magnetic_order": "ferromagnetic"}, "notes_on_the_results": {"notes": ["The zone's boundary is listed only where a wave doubles the cell. The softest mode there has 43% of its kinetic energy on S, 25% on Sc, 18% on Zn and 15% on Mn, and moves the atoms mostly along a.", "The forces are those of its calculated ferromagnetic order at 0 K."]}, "run_times": {"this_property": ["r²SCAN single point, 66 runs (spin-polarised): from 19 s (14 atoms, 6×6×6 k-mesh) to 3.0 min (28 atoms, 108 k-points) on 16 vCPUs, summing to 1.7 h.", "phonopy, phonon spectrum and thermal properties from given force constants (14 atoms): 2 s on 4 vCPUs (Intel Xeon).", "phonopy, phonon density of states from given force constants (14 atoms): 2 s on 4 vCPUs (Intel Xeon).", "phonopy, phonon dispersion from given force constants (14 atoms): 3 s on 4 vCPUs (Intel Xeon).", "Together these used 27 vCPU-hours."]}}